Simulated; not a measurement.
{"formula": "LaHg2", "space_group": "P6/mmm", "property": "magnetic ground state among collinear orders", "method": {"name": "r²SCAN", "program": "dft", "known_error": "On metals with no moment on V to Ni or in an f shell in our tests, it told rightly whether a magnet has a net moment or is an antiferromagnet in 4 of 7, gave moments to 7 of 18 that have no magnetic order, and made weak magnets' moments several times too large. Its competing phases and elements may have used one too. Put on one zero, their energies agreed within 0.13 meV per atom in nine of ten, but about one magnetic run in fifty ended in another state."}, "notes": ["The moments are spins alone, and a site's is that within a sphere whose radius is about 0.4 of its atom's shortest bond.", "The values with spin–orbit coupling rest on a further run, with no atom moved and the spins started along c. All the others leave it out.", "The polarisation is averaged over about 0.1 eV.", "A measured crystal that otherwise matches it is reported with a distortion to a lower symmetry, which the calculated one lacks."], "caution": "Some of these results are doubtful; see the notes after them.", "structure": {"cell": {"a": 5.021, "c": 3.645}, "sites": [["La", "1a", 0, 0, 0], ["Hg", "2d", "1/3", "2/3", 0.5]], "relaxed_in": "r²SCAN", "starting_structure": "a measured one from the Crystallography Open Database"}, "values": {"magnetic_order": "ferromagnetic", "kind_of_order_is_decided_in_this_method": true, "net_moment_μB_per_formula_unit": 0.23, "magnetisation_T": 0.034, "site_moments_μB": {"La": 0.12}, "spin_polarisation_at_fermi_level_percent": 24, "with_spin_orbit": {"net_spin_moment_μB_per_formula_unit": 0.23}, "without_it_on_the_same_k_points": {"net_spin_moment_μB_per_formula_unit": 0.23}, "list_of_orders": [{"order": "parallel spins", "energy_meV_per_magnetic_atom": 0}, {"order": "no moments", "energy_meV_per_magnetic_atom": 12.0}]}, "ground_state": {"method": "r²SCAN", "program": "dft", "energy_above_hull_meV_per_atom": 0}, "notes_on_the_results": {"notes": ["By their coarse meshes of k-points, the list's energies can be several meV off.", "The crystal's relaxation began in space group P-3m1 with 3 atoms in the primitive cell, and ended within 0.03 Å of the higher symmetry of space group P6/mmm.", "DFT often gives a metal weak moments that the real one lacks, so this one's may not be real.", "This is the lowest state found from five collinear starts. The list's distances and energies, per La, are from rougher runs with fewer k-points, on the structure relaxed from parallel spins. With the two compared states relaxed and with the full k-points, the best other state lies 8.0 meV per La higher."]}}